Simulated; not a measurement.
{"formula": "La2Sc3Sn4", "space_group": "P2_1/c", "property": "Bader charges", "method": {"name": "r²SCAN, with Bader's analysis of the density", "program": "our DFT code", "known_error": "In our tests on over 100 crystals, our DFT code's and VASP's mean charges of an element differed by 0.01 e in the median, and by about 0.3 e at most, in perchlorates, where our DFT code's match a calculation with all the electrons."}, "notes": ["A Bader charge is not an oxidation state: in a salt it's usually smaller, and in an alloy it also counts how the atoms share the space.", "Our own script averages the atoms' charges, and gives any maximum of the density on a bond between two like atoms of a non-metal or metalloid to those atoms.", "Electrons between the atoms, as in an electride, count as an atom's unless the density has a maximum there.", "The values leave out spin–orbit coupling."], "structure": {"cell": {"a": 8.095, "b": 8.102, "c": 7.933, "beta": 110.35}, "sites": [["La", "4e", 0.3083, 0.1748, 0.4399], ["Sc", "2a", 0, 0, 0], ["Sc", "4e", 0.2476, 0.6602, 0.2535], ["Sn", "4e", 0, 0.1366, 0.639], ["Sn", "4e", 0.4108, 0.5474, 0.6473]], "relaxed_in": "r²SCAN", "starting_structure": "a calculated one from the Alexandria database"}, "values": {"mean_charges_e": {"La": 1.37, "Sc": 1.45, "Sn": -1.77}, "mean_basin_volumes_Å3": {"La": 24.8, "Sc": 13.6, "Sn": 38.4}}, "ground_state": {"method": "r²SCAN", "program": "our DFT code", "energy_above_hull_meV_per_atom": 0, "magnetic_order": "none"}, "run_times": {"this_property": ["Our DFT code, r²SCAN single point with Bader charges (18 atoms, 180 k-points): 43 s on 16 vCPUs (AMD EPYC)."]}}